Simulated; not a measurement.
{"property": "XPS core-level shifts at a defect", "host": "bixbyite Y₂O₃", "formula": "Y2O3", "space_group": "Ia-3", "defect": "Ca on a site of Y next to a vacancy of O", "symbol": "Ca_Y–v_O(+1)", "charge": 1, "series": ["Core-level shifts of Ca in bixbyite Y₂O₃", "Core-level shifts of the host's atoms around a guest on a site of Y next to a vacancy of O in bixbyite Y₂O₃"], "method": "Every value is calculated by DFT, and not measured, in the plane-wave PAW program VASP 6.6.1. The cell has 160 sites, on a lattice from r²SCAN in our DFT code, with one mean-value k-point, a cutoff of 410 eV and the PAW files Ca_sv, O and Y_sv. The start is the lowest state of this charge in an earlier search of many sites, shapes and spins, in r²SCAN and HSE06. Its relaxation is in the meta-GGA r²SCAN, as a closed shell. That state's bonds, charges and core levels are used to choose at most three atoms, within 5.5 Å of the defect. On that structure, r²SCAN, the screened hybrid HSE06 and the GGA PBEsol give each one's binding energy as the difference of two total energies (ΔSCF), without and with a whole core hole. Its electron leaves the cell, the valence electrons relax, and the atoms and the other core electrons are held. The hole has no spin, and there is no spin–orbit coupling. Such an energy holds a constant of the PAW file, so only its shift is given, from a reference in the same supercell. Our own code aligns each cell with the perfect one by its far atoms' core levels, and takes out the potential of a charged defect's images, as Kumagai and Oba's point charges (Phys. Rev. B 89, 195205) in the crystal's calculated static permittivity. Bader charges are from critic2, with the smooth valence density summed in the whole density's basins, so they can differ from all-electron ones. The warm-ups start from neutral atoms' density, which in a charged cell draws a harmless warning from VASP's mixer (BRMIX).", "definitions": "A positive shift is to a higher binding energy. It's that between two peaks of one sample, with one Fermi level, in the limit of few defects. A defect that moves the Fermi level also moves all the peaks together, which isn't counted. A charged defect's own potential is counted, with no screening by free carriers or by a nearby defect of the other sign. The initial-state part is from the Kohn–Sham core level in the ground state, and the screening part is the rest, which is negative where the electrons screen the hole better than at the reference. The final state is the one that an SCF with a closed shell reached, and there are no satellites, widths or intensities. Few atoms lie beside a dilute defect, so a shift doesn't show that its peak could be seen. A small v is a vacancy.", "lab_check": "This method missed its lab check, whose mark was a mean miss of 25%. On 36 shifts of a host's atom with one or two known bonds changed, r²SCAN's mean miss was 0.63 eV, or 56% of the measured shifts' mean size (59% in HSE06 and 52% in PBEsol). Of the 34 that were measured at 0.3 eV or more, it gave 33 the right sign and 1 almost no shift, but it gave the smaller shift of Si–H in silicon the wrong sign. All are lines of O, C, Si, Ge or As, so no metal's line was checked, and none was measured at a lone defect in a bulk crystal. They are of the same bond at a surface, at an interface or in a film, where its strain, screening and charge differ. Our shift was too large in 13 of the 14 where our defect was charged (mostly O–H), and too small in 15 of the 22 where it was neutral. On 6 shifts between two forms of a guest, mostly in heavily doped or implanted samples, r²SCAN's mean miss was 2.55 eV (89%), with every sign right. Most of that miss is from two shifts in SiO₂ between forms of opposite charge, which it made about 2.5 times too large.", "known_error": "In our tests in r²SCAN, a cell about twice as large moved 35 shifts at 16 charged defects by a mean 0.02 eV (1.5% of their mean size) and at most 0.08, and 12 shifts at 6 neutral ones by a mean 0.04 eV (6%) and at most 0.15, at a deep defect in silicon. A cutoff of 600 eV with harder PAW files for the light elements moved 20 shifts by a mean 0.01 eV (0.7%). Like atoms' core levels in the perfect cells differ by up to 0.04 eV, and mostly by under 0.01, so a shift of under 0.1 eV means little. Searching 61 defects again, with three times the random moves, found a lower state at 7 of their 183 stable charges (4%).", "lines": [{"line": "Ca 2p", "atom": "Ca1", "which": "the defect's own Ca", "neighbours_in_r²SCAN": "5 O at 2.22 to 2.34 Å", "Bader_charge_in_r²SCAN_e": 1.54, "against": "the line of Ca_Y(-1) in the same crystal", "shift_eV": {"r²SCAN": 0.68, "HSE06": 0.75, "PBEsol": 0.66}, "agreement_between_methods": "The three methods agree on the sign. They span 0.09 eV, or 13% of their mean size.", "parts_in_r²SCAN_eV": {"initial_state": 0.76, "screening": -0.08}, "alignment_and_images_included_in_r²SCAN_eV": 0.45, "reference_sites_in_r²SCAN": [{"neighbours": "6 O at 2.37 Å", "Bader_charge_e": 1.57}]}, {"line": "O 1s", "atom": "O5", "which": "the O whose bonds the defect changes most, or one of several such, which is on or near a site of its own, 2.3 Å from the nearest part of the defect", "neighbours_in_r²SCAN": "3 Y at 2.24 to 2.29 Å and 1 Ca at 2.33 Å", "Bader_charge_in_r²SCAN_e": -1.48, "against": "the line of O in the perfect crystal", "shift_eV": {"r²SCAN": 0.21, "HSE06": 0.22, "PBEsol": 0.19}, "agreement_between_methods": "The three methods agree on the sign. They span 0.03 eV, or 15% of their mean size.", "parts_in_r²SCAN_eV": {"initial_state": 0.25, "screening": -0.04}, "alignment_and_images_included_in_r²SCAN_eV": 0.2, "reference_sites_in_r²SCAN": [{"neighbours": "4 Y at 2.25 to 2.33 Å", "Bader_charge_e": -1.47}]}, {"line": "Y 3d", "atom": "Y7", "which": "the Y whose bonds the defect changes most, or one of several such, which is on or near a site of its own, 2.5 Å from the nearest part of the defect", "neighbours_in_r²SCAN": "5 O at 2.16 to 2.28 Å", "Bader_charge_in_r²SCAN_e": 2.13, "against": "the line of Y on the same kind of site in the perfect crystal", "shift_eV": {"r²SCAN": 0.46, "HSE06": 0.5, "PBEsol": 0.42}, "shift_from_the_mean_line_of_all_its_sites_eV": {"r²SCAN": 0.44, "HSE06": 0.48, "PBEsol": 0.4}, "agreement_between_methods": "The three methods agree on the sign. They span 0.08 eV, or 17% of their mean size.", "parts_in_r²SCAN_eV": {"initial_state": 0.52, "screening": -0.06}, "alignment_and_images_included_in_r²SCAN_eV": 0.19, "reference_sites_in_r²SCAN": [{"share": 0.25, "neighbours": "6 O at 2.28 Å", "Bader_charge_e": 2.21, "shift_from_the_mean_eV": 0.08}, {"is_this_atom's": true, "share": 0.75, "neighbours": "6 O at 2.25 to 2.33 Å", "Bader_charge_e": 2.2, "shift_from_the_mean_eV": -0.03}]}], "structure_in_r²SCAN": {"shape": "One Ca lies on a 6-fold site of Y, with 5 O at 2.22 to 2.34 Å. A 4-fold site of O is empty, 2.49 Å from the Ca. The site of Y that holds Ca is of kind 1 of 2, which has 6 O at 2.28 Å in the perfect crystal.", "largest_force_eV_per_Å": 0.02, "triplet_above_the_closed_shell_at_this_structure_and_k_point_eV": 3.45, "nearest_and_most_shifted_atoms": {"columns": "atom, x, y and z (Å from the defect's middle), Bader charge (e), and initial-state shift (eV; Ca 2p, O 1s and Y 3d) from its own site in the perfect crystal, or for one of the defect's own atoms from its reference", "rows": ["Ca1 -0.546 0.827 0.752 +1.54 +0.76", "O2 -1.631 2.248 2.061 -1.45 -0.01", "O3 -1.894 1.749 -0.905 -1.47 -0.05", "O4 -2.009 -0.710 1.717 -1.46 -0.04", "O5 0.958 -0.446 1.999 -1.48 +0.25", "O6 1.046 2.006 -0.483 -1.47 +0.16", "Y7 -0.596 -2.092 -2.518 +2.13 +0.52", "Y8 1.931 0.815 -2.094 +2.15 +0.30", "Y9 2.359 -1.729 0.814 +2.16 +0.48", "O10 0.994 -0.727 -3.406 -1.48 +0.60", "O11 3.268 -0.438 -0.807 -1.48 +0.61", "O12 -1.429 -3.030 -0.744 -1.48 +0.62", "Y13 -3.161 2.978 0.611 +2.20 +0.03", "Y14 -2.818 0.679 3.279 +2.20 +0.06", "O15 -1.877 -0.395 -3.191 -1.47 +0.33", "O16 1.022 -3.278 1.664 -1.47 +0.28", "O17 3.856 -0.822 2.045 -1.44 +0.50", "O18 -1.995 -3.273 -3.662 -1.44 +0.59", "O19 3.476 1.752 -3.202 -1.45 +0.52"]}, "references": {"Ca_Y(-1)": "One Ca lies on a 6-fold site of Y, with 6 O at 2.37 Å. The site of Y that holds Ca is of kind 1 of 2, which has 6 O at 2.28 Å in the perfect crystal."}, "primitive_cell_Å": ["5.3045 5.3045 5.3045", "5.3045 -5.3045 -5.3045", "-5.3045 5.3045 -5.3045"], "supercell_matrix": [[-1, 1, 0], [0, -1, 1], [1, 2, 1]], "nearest_image_Å": 15}, "run_times": ["r²SCAN relaxation in VASP, with core levels and a triplet's single point, 2 runs (159 to 160 atoms): 1,304 to 1,848 s each on 16 vCPUs (AMD EPYC).", "r²SCAN relaxation of the perfect cell in VASP, with core levels and Bader charges (160 atoms): 566 s on 16 vCPUs (AMD EPYC).", "r²SCAN single point in VASP, and its Bader charges in critic2, 3 runs (159 to 160 atoms): 398 to 779 s each on 16 vCPUs (AMD EPYC).", "r²SCAN single points without a core hole and with each, in VASP, from a semilocal warm-up, 4 runs (159 to 160 atoms): 780 to 3,636 s each on 16 vCPUs (AMD EPYC).", "HSE06 single point without a core hole, in VASP, from a semilocal warm-up, 3 runs (159 to 160 atoms): 3,050 to 3,844 s each on 16 vCPUs (AMD EPYC).", "HSE06 single point with a core hole, in VASP, from a semilocal warm-up, 7 runs (159 to 160 atoms): 2,977 to 4,084 s each on 16 vCPUs (AMD EPYC, Intel Xeon).", "PBEsol single points without a core hole and with each, in VASP, from a semilocal warm-up, 4 runs (159 to 160 atoms): 494 to 1,552 s each on 16 vCPUs (AMD EPYC).", "PBEsol single point without a core hole, in VASP, from a semilocal warm-up (160 atoms): 256 s on 16 vCPUs (AMD EPYC)."]}